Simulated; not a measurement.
{"formula": "ZnAu2F8", "space_group": "C2/m", "property": "Mössbauer parameters", "of": {"nucleus": "197Au"}, "method": {"name": "r²SCAN+rVV10", "program": "dft", "known_error": "Those of linear gold(I) were 11 to 38% too small, and those of square-planar gold(III) up to 1.9 mm/s off, most of all where the measured one is near zero."}, "notes": ["Spin–orbit coupling is left out, which can move the gradients at and beside Au. In our tests it moved some heavy elements' by next to nothing, and Bi's in Bi₂Se₃ by over half.", "The remaining notes are on the crystal's structure and ground state.", "In our tests on compounds of Rh, Ir, Pd, Pt or Au with oxygen or a halogen, the gap in r²SCAN+rVV10 was typically 30 to 50% narrower than HSE06's, which may itself be too wide."], "values": {"sites": {"Au": {"isomer_shift_mm_per_s": null, "quadrupole_splitting_mm_per_s": -3.3, "Vzz_1e21_V_per_m2": -31.1, "asymmetry": 0.04, "Vzz_axis": "at 90° to its shortest bond (to F)"}}}, "structure": {"cell": {"a": 8.926, "b": 6.418, "c": 5.261, "beta": 101.42}, "sites": [["Zn", "2a", 0, 0, 0], ["Au", "4i", 0.3456, 0, 0.7424], ["F", "4i", 0.1254, 0, 0.7337], ["F", "4i", 0.4394, 0, 0.2512], ["F", "8j", 0.1495, 0.1972, 0.2386]], "relaxed_in": "r²SCAN+rVV10", "starting_structure": "a calculated one from the Alexandria database"}, "ground_state": {"method": "r²SCAN+rVV10", "program": "dft", "energy_above_hull_meV_per_atom": 19, "magnetic_order": "none"}, "notes_on_the_results": {"notes": ["The parameters are for atoms at rest. Velocities are for the γ ray of 77.3 keV. The splitting has the sign of eQVzz, for the ground level's tabulated quadrupole moment Q of +547 mb (Stone, IAEA, INDC(NDS)-0833, 2021).", "At Au the isomer shift comes out as −1.29 mm/s.", "By Löwdin's projections in the DFT code, Au's d orbitals hold 8.82 electrons, and dxy + dx²−y² − (dxz + dyz)/2 − dz² is −0.93, with z along the axis of Vzz. These counts move charge from anions to cations, so they compare only between sites with like neighbours, and to about 0.03 electron. A positive imbalance makes Vzz more positive, but uneven p orbitals, which aren't counted, often outweigh it.", "The isomer shift is against a source in Pt, from the density at the nucleus by a straight line that is fitted to the measured shifts of 12 sites. It misses those by nearly a fifth of their range, so the shift isn't given as a value.", "The remaining notes are on the crystal's structure and ground state.", "The crystal lies 19 meV per atom above another structure of this formula, a measured one (COD 1510406) in space group P2_1/c."]}, "run_times": {"this_property": ["r²SCAN+rVV10 single point with electric field gradients (11 atoms, 288 k-points): 13 s on 4 vCPUs (Intel Xeon).", "r²SCAN+rVV10 single point (11 atoms, 288 k-points): 11 s on 16 vCPUs (AMD EPYC).", "Together these used 3.8 vCPU-minutes."]}}